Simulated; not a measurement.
{"formula": "Ni2AuSn4", "space_group": "R-3m", "property": "surface energy and work function", "of": {"face": "(0 0 0 1)", "termination": "Sn, with Ni at 0.88 Å beneath it as cut"}, "method": {"name": "r²SCAN on a slab", "program": "dft", "known_error": "In our r²SCAN tests, work functions were 0.2 eV too low on average and up to 0.7 (37 faces of 16 crystals), and five elements' mean surface energies within 21% of measurement; compounds' are untested."}, "notes": ["The slab has no spin, so any moment that Ni would take up at the face is left out.", "The surface stress is rough: in our test on one face of a metal, it went from 0.8 to 1.9 N/m with the mesh and the thickness.", "The cut breaks 19.3 Sn–Sn (3.03 Å) and 12.9 Ni–Sn (2.68 Å) bonds per nm², for the two new faces together.", "The slab is bare and stoichiometric. A learned potential (PET-OMat) chose its cut and starting positions, from which r²SCAN relaxed it. A reconstruction may have been missed, and no other thickness was tried.", "The values leave out spin–orbit coupling."], "structure": {"cell": {"a": 4.236, "c": 26.616}, "sites": [["Ni", "6c", 0, 0, 0.0997], ["Au", "3a", 0, 0, 0], ["Sn", "6c", 0, 0, 0.2004], ["Sn", "6c", 0, 0, 0.3894]], "relaxed_in": "r²SCAN", "starting_structure": "a calculated one from the Materials Project", "slab": {"atoms": 14, "thickness_A": 17.7, "surface_cell": {"a": 4.24, "b": 4.24, "gamma": 120.0}}}, "values": {"surface_energy_J_per_m2": 0.94, "work_function_eV": 4.09, "tensile_surface_stress_averaged_over_directions_N_per_m": 1.4, "outer_atoms_move_out_from_slab_middle_A": {"Sn": -0.04}}, "ground_state": {"method": "r²SCAN", "program": "dft", "energy_above_hull_meV_per_atom": 0, "magnetic_order": "none"}, "run_times": {"this_property": ["The learned potential PET-OMat, first guess at the structure, which DFT may not use (7 atoms): 11 s on 4 vCPUs (AMD EPYC).", "The learned potential PET-OMat, screening and relaxations of candidate slabs, 3 runs (at most 112 atoms): from 28 s (1 face) to 2.1 min (14 faces) on 16 vCPUs, summing to 3.3 min.", "r²SCAN relaxation in a fixed cell, 3 runs (cell with vacuum, 5 steps): from 11 s (14 atoms, 81 k-points) to 56 s (28 atoms, 36 k-points) on 16 vCPUs (AMD EPYC), summing to 1.9 min.", "r²SCAN single point, 2 runs (28 atoms, 78 k-points, cell with vacuum): 47 to 61 s each on 16 vCPUs (AMD EPYC).", "r²SCAN single point, 4 runs: from 26 s (14 atoms, 169 k-points, cell with vacuum) to 1.7 min (7 atoms, 1,482 k-points) on 4 vCPUs (AMD EPYC), summing to 4.7 min.", "Together these used 2.2 vCPU-hours.", "These runs were for 3 cuts of its faces together."]}}